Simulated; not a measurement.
{"formula": "Sr3Mo2N6", "space_group": "Imm2", "property": "electronic permittivity and Born charges", "method": {"name": "HSE06 perturbation theory, with the ions held, on the structure from r²SCAN", "program": "dft", "known_error": "In our tests of HSE06 on 19 crystals without moments, the electronic permittivity was typically 2% from the measured one, and at worst 35% too low."}, "notes": ["The indices and the reflectance, at normal incidence, hold well below the gap and above the vibrations, and the polarisability is by Clausius and Mossotti's relation. A single permittivity is a mean over directions, and the single index and the reflectance follow from the mean electronic permittivity. The principal indices are listed lowest first, and the birefringence is their spread.", "Tensors have x along a and y in the plane of a and b, and a Born tensor is that of the atom at its site's listed position, with a row for each direction of the field. An element's sites are numbered in the structure's order.", "The structure's stability wasn't tested in HSE06.", "The remaining notes are on the crystal's structure and ground state.", "The gap in r²SCAN is typically 20 to 30% too narrow, by our tests."], "caution": "Some of these results are doubtful; see the notes after them.", "structure": {"cell": {"a": 3.575, "b": 20.623, "c": 4.77}, "sites": [["Sr", "2a", 0, 0, 0], ["Sr", "4d", 0, 0.1836, 0.0738], ["Mo", "4d", 0, 0.3939, 0.0537], ["N", "4d", 0, 0.0765, 0.439], ["N", "4d", 0, 0.3074, 0.9941], ["N", "4d", 0, 0.4054, 0.4257]], "relaxed_in": "r²SCAN", "starting_structure": "a guess, made by putting other elements into another crystal's structure, and relaxing or resizing it with learned potentials"}, "values": {"electronic_permittivity": 5.96, "refractive_index": 2.44, "principal_refractive_indices": [2.243, 2.356, 2.704], "birefringence": 0.461, "reflectance_below_the_gap": 0.176, "electronic_polarisability_Å3_per_formula_unit": 26.2, "electronic_permittivity_tensor": [[7.31, 0, 0], [0, 5.03, 0], [0, 0, 5.55]], "born_charges_e": [{"site": "Sr1", "mean": 2.75, "tensor": [[1.95, 0, 0], [0, 3.78, 0], [0, 0, 2.52]]}, {"site": "Sr2", "mean": 2.39, "tensor": [[2.24, 0, 0], [0, 2.25, -0.16], [0, 0.53, 2.66]]}, {"site": "Mo", "mean": 4.87, "tensor": [[7.81, 0, 0], [0, 2.72, 1.18], [0, 0.95, 4.07]]}, {"site": "N1", "mean": -3.74, "tensor": [[-7.44, 0, 0], [0, -1.69, -0.28], [0, -0.41, -2.1]]}, {"site": "N2", "mean": -2.32, "tensor": [[-1.6, 0, 0], [0, -3.62, -0.39], [0, -0.76, -1.74]]}, {"site": "N3", "mean": -2.56, "tensor": [[-1.98, 0, 0], [0, -1.55, -0.98], [0, -0.25, -4.16]]}]}, "ground_state": {"method": "r²SCAN", "program": "dft", "energy_above_hull_meV_per_atom": 0, "magnetic_order": "none"}, "notes_on_the_results": {"notes": ["Those differ slightly, which adds to the error of any difference between the runs, and can by itself fail a check.", "The field's k-mesh was a little too coarse. So HSE06's response is corrected by two thirds of the change that r²SCAN shows from that mesh to a converged one, since HSE06's electronic permittivity changed by about that share in our tests. Uncorrected, the mean electronic permittivity is 5.82.", "Where the gap without exact exchange is narrow or closed, as it is here, HSE06's electronic permittivity can be far off.", "The remaining notes are on the crystal's structure and ground state.", "The crystal's relaxation moved far from the starting structure.", "The crystal's relaxation began in space group C2 with 11 atoms in the primitive cell, and ended within 0.03 Å of the higher symmetry of space group Imm2."]}, "run_times": {"this_property": ["HSE06 single point (11 atoms, 25 k-points): 13 s on 16 vCPUs (AMD EPYC).", "HSE06 DFPT permittivity and Born charges with their ground state (11 atoms, 25 k-points): 5.2 min on 16 vCPUs (AMD EPYC).", "r²SCAN DFPT permittivity and Born charges with their ground state (11 atoms, 25 k-points): 74 s on 4 vCPUs (AMD EPYC).", "r²SCAN DFPT permittivity and Born charges with their ground state (11 atoms, 80 k-points, further k-points of its own for the field's response): 25 s on 16 vCPUs (AMD EPYC).", "Together these used 99 vCPU-minutes."]}}